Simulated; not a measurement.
{"formula": "Li3PrSb2", "space_group": "P-3m1", "property": "surface energy and work function", "of": {"face": "(0 1 -1 1)", "termination": "half a plane of Li, with Li at 0.66 Å and Sb at 1.49 Å beneath it as cut"}, "method": {"name": "r²SCAN on a slab", "program": "our DFT code", "known_error": "In our r²SCAN tests, work functions were 0.2 eV too low on average and up to 0.7 (37 faces of 16 crystals), and five elements' mean surface energies within 21% of measurement; compounds' are untested."}, "notes": ["The surface stress is rough: in our test on one face of a metal, it went from 0.8 to 1.9 N/m with the mesh and the thickness.", "The cut leaves half of one plane on each side, and a face that ends in a whole plane can have very different values.", "The cut breaks 12.9 Li–Pr (3.70 to 3.74 Å), 12.9 Li–Sb (2.76 to 3.21 Å), 7.7 Li–Li (2.87 Å) and 5.2 Pr–Sb (3.27 Å) bonds per nm², for the two new faces together.", "The slab is bare and stoichiometric. A learned potential (PET-OMat) chose its cut and starting positions, from which r²SCAN relaxed it. A reconstruction may have been missed, and no other thickness was tried.", "The values leave out spin–orbit coupling.", "The remaining notes are on the crystal's structure and ground state.", "Pr is calculated as trivalent, with its 4f electrons held in the core, so their moment and levels are left out. Its PAW file is pslibrary's, regenerated with an added f projector that was set by agreement with VASP.", "The ground state's values with spin–orbit coupling are our DFT code's without it, plus the changes that VASP finds in r²SCAN, since our DFT code can't add it with our PAW files that hold 4f electrons in the core."], "caution": "Some of these results are doubtful; see the notes after them.", "structure": {"cell": {"a": 4.608, "c": 7.397}, "sites": [["Li", "1a", 0, 0, 0], ["Li", "2d", "1/3", "2/3", 0.1442], ["Pr", "1b", 0, 0, 0.5], ["Sb", "2d", "1/3", "2/3", 0.7574]], "relaxed_in": "r²SCAN", "starting_structure": "a calculated one from the Materials Project", "slab": {"atoms": 48, "thickness_A": 14.0, "surface_cell": {"a": 8.71, "b": 9.22, "gamma": 74.7}}}, "values": {"surface_energy_J_per_m2": 0.54, "work_function_eV": null, "tensile_surface_stress_averaged_over_directions_N_per_m": 0.4, "outer_atoms_move_out_from_slab_middle_A": {"Li": -0.53}}, "ground_state": {"method": "r²SCAN", "program": "our DFT code", "energy_above_hull_meV_per_atom": 0, "magnetic_order_without_4f_moments": "none"}, "notes_on_the_results": {"notes": ["The crystal has next to no gap, but the slab has one of 0.29 eV, and its Fermi level is taken at the middle of that. So its levels are unreliable, and aren't given as values.", "Another cut of this face gives 0.6 J/m², as the mean of its two sides.", "The remaining notes are on the crystal's structure and ground state.", "The ground state's bands, in r²SCAN, touch or overlap only slightly, and that functional can close a real gap."]}, "run_times": {"this_property": ["The learned potential PET-OMat, first guess at the structure, which DFT may not use (6 atoms): 8 s on 4 vCPUs (AMD EPYC).", "The learned potential PET-OMat, screening and relaxations of candidate slabs, 3 runs (at most 112 atoms): from 33 s (1 face) to 5.4 min (13 faces) on 16 vCPUs (AMD EPYC), summing to 6.7 min.", "Our DFT code, r²SCAN relaxation in a fixed cell, 4 runs (cell with vacuum): from 17 s (24 atoms, 40 k-points, 4 steps) to 49 s (48 atoms, 20 k-points, 4 steps) on 16 vCPUs (AMD EPYC), summing to 2.2 min.", "Our DFT code, r²SCAN single point, 6 runs: from 19 s (12 atoms, 756 k-points) to 86 s (24 atoms, 84 k-points, cell with vacuum) on 16 vCPUs, summing to 3.6 min.", "Our DFT code, r²SCAN single point, 2 runs (6 atoms): 1.7 min (1,596 k-points) and 1.8 min (1,632 k-points) on 4 vCPUs (Intel Xeon).", "Our DFT code, r²SCAN single point with band energies, 3 runs (cell with vacuum): from 28 s (24 atoms, 84 k-points, bands at 22 k-points) to 62 s (48 atoms, 42 k-points, bands at 17 k-points) on 16 vCPUs (AMD EPYC), summing to 2.0 min.", "Together these used 4.1 vCPU-hours.", "These runs were for 4 cuts of its faces together."]}}